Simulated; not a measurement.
{"formula": "SrHgNiF6", "space_group": "P-31c", "property": "refractive index and optical absorption", "method": {"name": "r²SCAN+U by independent particles, moved to HSE06's gap, without excitons, local fields, phonons or spin–orbit coupling", "program": "dft", "known_error": "We have no test on magnets, and in our tests on 54 other crystals with direct gaps over 1.2 eV, it missed the refractive index measured below the gap by 3% on average."}, "notes": ["In a magnet one shift for all transitions is crude, and those within an ion's own shell, which colour many such crystals, are missing. If p, d or f levels of Hg form a band edge, spin–orbit coupling mixes them, which can brighten a weak or forbidden transition, though not one that parity forbids, and can shrink the spread between polarisations.", "The onsets share the error of HSE06's gap. In our tests on 44 magnetic insulators of 3d metals, HSE06 missed the measured gap, mostly an edge of absorption, by 0.7 eV on average, and was usually too wide.", "The remaining notes are on the crystal's structure and ground state.", "In our tests on five chlorides and bromides, the gap in r²SCAN with a U was up to 1.5 eV too narrow. We have tested no fluoride, whose gap may be several eV too narrow.", "r²SCAN+U can choose the wrong magnetic order, or give one to a crystal that really has none."], "caution": "The crystal's structure or ground state is in some doubt; see the notes after the results.", "values": {"refractive_index_at_long_wavelengths": 1.55, "electronic_permittivity": 2.4, "refractive_index_at_589_nm": 1.56, "refractive_index_at_589_nm_by_polarisation": {"across c": 1.58, "along c": 1.54}, "birefringence_at_long_wavelengths": 0.039, "birefringence_at_589_nm": 0.043, "abbe_number": 48, "onset_of_direct_absorption_at_1_per_μm_eV": 4.72, "onset_above_band_gap_eV": 0.57, "onset_of_direct_absorption_at_10_per_μm_eV": 6.28, "direct_absorption_at_589_nm_per_μm": 0, "efficiency_of_an_ideal_solar_cell_0.5_μm_thick_by_direct_absorption_percent": 0.0}, "structure": {"cell": {"a": 5.66, "c": 10.087}, "sites": [["Sr", "2b", 0, 0, 0], ["Hg", "2c", "1/3", "2/3", 0.25], ["Ni", "2d", "2/3", "1/3", 0.25], ["F", "12i", 0.0395, 0.3715, 0.6384]], "relaxed_in": "r²SCAN+U (U = 2.4 eV on Ni)", "starting_structure": "a calculated one from the Alexandria database"}, "ground_state": {"method": "r²SCAN+U", "program": "dft", "energy_above_hull_meV_per_atom": 53, "magnetic_order": "ferromagnetic", "kind_of_order_is_decided_in_this_method": false}, "notes_on_the_results": {"notes": ["Every transition is moved up by 0.95 eV, which makes the least direct gap 4.21 eV, as in HSE06. The band gap in HSE06 is 4.14 eV, and without a phonon or the flip of a spin nothing is absorbed between the two.", "The transition across r²SCAN+U's least direct gap, at Γ, is weak: its Kane energy 2|p|²/m is 0.06 eV, as a mean over polarisations (0.09 across c and 0.00 along c). That is summed over the 2 transitions within about 0.03 eV of the lowest. The first transition at that point whose mean Kane energy is 1 eV or more lies 1.57 eV higher.", "Direct absorption that is under 1 per μm, but can still matter in a thick piece, begins at the least direct gap of 4.21 eV.", "Some polarisation reaches 1 per μm at 4.64 eV, and at 5.25 eV all of them do, a spread of 0.61 eV. By axis, it is first reached at 4.64 eV across c and 5.25 eV along c.", "Up to 11 eV, the mean ε₂, smoothed by 0.1 eV, has peaks of 0.37 at 5.3 eV, 2.2 at 7.5 eV, 1.4 at 8.7 eV and 1.2 at 9.3 eV.", "The remaining notes are on the crystal's structure and ground state.", "The magnetic order is undecided, since the lowest states are too close to rank with confidence."]}, "run_times": {"this_property": ["HSE06 single point (18 atoms, 32 k-points, spin-polarised): 43 s on 16 vCPUs (Intel Xeon).", "r²SCAN+U single point with independent-particle optics (18 atoms, 196 k-points, 171 bands, k·p interpolation between the k-points, spin-polarised): 62 s on 16 vCPUs (Intel Xeon).", "r²SCAN+U single point with independent-particle optics (18 atoms, 196 k-points, 1 k-point for the optics, 50 empty bands, spin-polarised): 38 s on 16 vCPUs (Intel Xeon).", "Together these used 38 vCPU-minutes."]}}